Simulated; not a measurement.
{"formula": "Ti2AuAl3", "space_group": "P6_3/mmc", "property": "relaxed structure and formation energy", "method": {"name": "r²SCAN", "program": "our DFT code", "known_error": "On alloys and other crystals with few anions or none in our tests, it missed measured formation enthalpies by 0.05 eV per atom and volumes by 1.5% on average. Its competing phases and elements may have used any of our builds. Put on one zero, their energies agreed within 0.13 meV per atom in nine of ten, but about one magnetic run in fifty ended in another state."}, "notes": ["A learned potential took the relaxation's first steps, and DFT finished it. No distortion of lower symmetry was looked for, except any that an order of spins or orbitals brings, so the crystal may be unstable against one.", "The values with spin–orbit coupling rest on a further run, with no atom moved and the spins started along c. All the others leave it out. In our tests on six compounds, our DFT code and VASP differed by 0.01 eV per atom on average in the coupling's effect on the formation energy.", "The hull is built from a list of measured and predicted phases of these elements, in the same method. Most of those were relaxed by a learned potential and then loosely by DFT, which in a few left the potential's cell as it was.", "In our tests the cohesive energies of 22 transition metals missed by 0.4 eV per atom on average, and a compound carries its elements' errors in proportion.", "The states at the Fermi level are averaged over about 0.1 eV.", "The formation energy is relative to ω-Ti (lower in r²SCAN than its usual form), fcc Au and fcc Al.", "r²SCAN can give a metal moments that are too large, or that the real one lacks, and can choose the wrong order."], "caution": "Some of these results are doubtful; see the notes after them.", "values": {"formation_energy_eV_per_atom": -0.513, "energy_above_hull_meV_per_atom": 0, "cohesive_energy_eV_per_atom": 4.44, "band_gap_eV": 0.0, "states_at_fermi_level_per_eV_per_atom": 0.61, "unenhanced_sommerfeld_coefficient_mJ_per_K2_per_mol_of_atoms": 1.45, "density_g_per_cm3": 6.45, "volume_Å3_per_atom": 16.04, "magnetic_order": "ferromagnetic", "kind_of_order_is_decided_in_this_method": false, "net_moment_μB_per_formula_unit": 1.59, "formation_energy_with_spin_orbit_eV_per_atom": -0.531, "band_gap_with_spin_orbit_eV": 0.0, "states_at_fermi_level_with_spin_orbit_per_eV_per_atom": 0.58, "dimensions_of_bonding": 3, "is_polar": false, "nearest_neighbours_Å": {"Al–Al": 2.52, "Au–Al": 2.57, "Ti–Ti": 2.89}, "neighbours": {"Ti": "4 Ti (1 at 2.89 and 3 at 3.24 Å), 9 Al (6 at 2.98 and 3 at 3.01 Å) and 3 Au at 3.07 Å", "Au": "6 Al at 2.57 Å and 6 Ti at 3.07 Å [icosahedron]", "Al": "4 Al (2 at 2.52 and 2 at 2.70 Å), 2 Au at 2.57 Å and 6 Ti (4 at 2.98 and 2 at 3.01 Å) [icosahedron]"}, "lowest_mixture_of_other_formulas": [{"formula": "TiAl2", "space_group": "I4_1/amd", "share_of_atoms": 0.5, "formation_energy_eV_per_atom": -0.471, "structure_is_from": "the Materials Project"}, {"formula": "TiAuAl", "space_group": "P6_3/mmc", "share_of_atoms": 0.5, "formation_energy_eV_per_atom": -0.555, "structure_is_from": "the Materials Project"}], "energy_above_that_mixture_meV_per_atom": 0}, "structure": {"cell": {"a": 5.217, "c": 8.168}, "sites": [["Ti", "4f", "1/3", "2/3", 0.073], ["Au", "2a", 0, 0, 0], ["Al", "6h", 0.8276, 0.6552, 0.25]], "relaxed_in": "r²SCAN", "before_relaxation": {"source": "a calculated one from the Alexandria database", "space_group": "P6_3/mmc", "cell": {"a": 5.241, "c": 8.201}, "sites": [["Ti", "4f", "1/3", "2/3", 0.0751], ["Au", "2a", 0, 0, 0], ["Al", "6h", 0.8271, 0.6542, 0.25]]}}, "notes_on_the_results": {"notes": ["Another structure of this formula, one built by analogy with a form of Hf₂AuAl₃, in space group R-3m, lies 18 meV per atom above the crystal.", "The relaxed crystal is itself among the listed phases, one from Alexandria.", "The magnetic order is undecided, since the lowest states are too close to rank with confidence."]}, "run_times": {"relaxation_and_ground_state": ["The learned potential PET-MAD, first guess at the structure, which DFT may not use (12 atoms): 11 s on 4 vCPUs (AMD EPYC).", "Our DFT code, r²SCAN single point, 3 runs (12 atoms): from 7 s (75 k-points, spin-polarised) to 19 s (320 k-points, spin-polarised, light settings) on 4 vCPUs, summing to 33 s.", "Our DFT code, r²SCAN single point, 11 runs (spin-polarised): from 13 s (12 atoms, 320 k-points, light settings) to 3.0 min (48 atoms, 216 k-points) on 16 vCPUs, summing to 8.1 min.", "Our DFT code, r²SCAN relaxation, 4 runs (spin-polarised): from 12 s (12 atoms, 245 k-points, 5 steps) to 38 s (48 atoms, 54 k-points, 4 steps) on 16 vCPUs, summing to 89 s.", "Our DFT code, r²SCAN single point, 2 runs (12 atoms, 320 k-points, spin-polarised, light settings): 82 s to 2.3 min each on 4 vCPUs.", "Our DFT code, r²SCAN single point with band energies (12 atoms, 864 k-points, bands at 125 k-points, spin-polarised): 15 s on 16 vCPUs (AMD EPYC).", "Our DFT code, r²SCAN single point with density of states (12 atoms, 144 k-points, 1,152-point k-mesh for the density of states, spin-polarised): 16 s on 16 vCPUs (Intel Xeon).", "Our DFT code, r²SCAN+SOC single point with density of states (12 atoms, 144 k-points, 1,152-point k-mesh for the density of states): 35 s on 16 vCPUs (Intel Xeon).", "Together these used 3.1 vCPU-hours."]}}